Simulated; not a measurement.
{"title": "On α-AlF₃(01-12) with one added AlF₃ unit, one Al atom takes 3 I in exchange for the surface's halide", "sort": "ligand exchange", "process": "A model of a step in thermal atomic layer etching. Materials and reagents are varied systematically, so this pair needn't be a known or workable etch.", "surface": "α-AlF₃(01-12) with one added AlF₃ unit. The reacting atom is the added Al. It starts with 5 F as neighbours, of which 1 F is terminal.", "notation": "Each energy is that of its equation's right side less the left, so it's negative where energy is released. What isn't in square brackets is a gas.", "series": [{"series": "On fluorides and fluorinated surfaces, a metal atom takes 3 I in exchange for the surface's halide", "what_changes": "the surface", "here": "α-AlF₃(01-12) with one added AlF₃ unit"}, {"series": "On surfaces of AlF₃, a metal atom takes 3 I in exchange for the surface's halide", "what_changes": "the face or the site", "here": "α-AlF₃(01-12) with one added AlF₃ unit"}, {"series": "On α-AlF₃(01-12) with one added AlF₃ unit, one Al atom takes 3 of an anionic ligand in exchange for the surface's halide", "what_changes": "the ligand", "here": "I"}, {"series": "On α-AlF₃(01-12) with one added AlF₃ unit, one Al atom takes one I after another", "what_changes": "their number", "here": 3}, {"series": "On fluorides and fluorinated surfaces, a metal atom takes as many I as its valence", "what_changes": "the surface", "here": "α-AlF₃(01-12) with one added AlF₃ unit"}], "method": {"slab": "The slab was cut from the crystal, at r²SCAN+rVV10's lattice, as a stoichiometric and nonpolar one whose ending the learned potential PET-MAD chose. Both its sides were relaxed in r²SCAN+rVV10 before its lowest atoms were held. One formula unit was then put on top, in the lowest place that the potential found, as a model of a rough surface. For this record DFT relaxed all but the 56 held atoms of the slab's 196 (Al₄₉F₁₄₇), in a periodic cell of 13.87 by 13.87 Å at 88° (1.92 nm²) that is 32.5 Å high.", "dft": "Plane-wave PAW DFT in our DFT code, with a cutoff of 570 eV (around which the plane waves fade out), the Γ point alone, Gaussian smearing of 0.02 eV and a dipole correction. Each gas is one molecule in a box, at the same cutoff. Structures were converged on r²SCAN+rVV10's own forces, to 0.03 eV/Å unless a doubt says otherwise, by our optimiser, in which a learned potential only chooses the next point. Each energy is then a single point with a search for lower electronic states, magnetic ones included. The values in HSE06-D3(BJ), rev-vdW-DF2, RPBE and ωB97M-V are such single points on r²SCAN+rVV10's structures, and not those methods' own minima or saddles. RPBE has no dispersion term, so can put a state that dispersion binds, as it does a large adsorbed molecule, far too high.", "search": "Each changed surface was searched with the potential PET-MAD-S 1.6, learned from r²SCAN without spin, with D3(BJ) added, in 432 to 528 relaxations from random starts, short hot dynamics, ligands placed anew and hops of anions. Only forms in which every ligand is whole and bonded to the reacting atom, and no other metal atom has moved by over 1.6 Å, were counted. Those counts include a deeper search, from new starts and with more moves of anions, for the surface with 2 I on its Al atom and 2 F fewer, the surface with 3 I on its Al atom and 3 F fewer and the surface without its Al atom and 3 F. The vacancy was also searched without the limit on moves, which gained 0.1 eV at most. Molecules' shapes and spins were searched with the learned potential OrbMol-v2. DFT relaxed the lowest one or few of each, and its own lowest is given. A lower form may exist.", "crystal": "The bulk crystal is AlF₃ in the space group R-3c, relaxed in r²SCAN+rVV10, with a 5×5×5 mesh of k-points."}, "known_errors": ["This sort missed our check against the temperatures at which chlorosilanes and TiCl₄ begin to etch fluoride powders, which tests only an order. Over 17 cases, the energy of an atom's whole removal from one flat face in r²SCAN+rVV10 put 28 of 38 like pairs (74%) in the measured order, where the mark was 75% and chance gives 50%. Those cases rest on seven slabs, and no other ligand or sort of surface was tested.", "A search with twice the effort and another seed led DFT to a form of one of the changed surfaces over 0.1 eV lower in 11 of 46 repeated cases (by up to 1.33 eV). Those repeats were made without any deeper search. On halides, slabs with 1.5 to 2.1 times the atoms changed 12 cases' energies by 0.076 eV on average (2.1% of their mean size), and by at most 0.22. VASP, on the same structures and where it found the same total moments, changed 26 cases' energies by 0.035 eV on average (1.3% of their mean size), and by at most 0.18. A finer k-mesh changed 24 cases' energies by 0.007 eV on average (0.2% of their mean size), and by at most 0.08.", "With two or more ligands on the atom, one search alone can miss a far lower form. ", "Molecules and crystals passed our check of the changes between like cases, against measured or tabulated enthalpies, which include the vibrations that these energies lack. r²SCAN+rVV10's mean errors, with their shares of the enthalpies' mean size, were 0.17 eV (5%) for 19 sublimations of halides, 0.10 eV (9%) for 13 gaseous dimers and adducts, 0.31 eV (33%) for 9 gas reactions that each exchange two to four F for Cl (half of it from InF₃ alone) and 0.33 eV (35%) for 4 reactions that form gaseous acetylacetonates. In the first two groups its values mostly lie above the enthalpies. On r²SCAN+rVV10's structures the four shares were 4, 8, 50 and 52% in HSE06-D3(BJ); 11, 10, 39 and 46% in rev-vdW-DF2; 43, 42, 41 and 53% in RPBE; 4, 5, 35 and 24% in ωB97M-V.", "Energies are electronic ones, extrapolated to no smearing, with no zero-point, thermal or entropy terms and no spin–orbit coupling. They hold for this slab and coverage, and the slab's size wasn't varied for this case.", "These are differences between minima. No barrier was calculated, nor any decomposition of the ligands, and each gas is the one written molecule, though some would condense or form larger ones."], "values": [{"quantity": "energy to take up the last ligand from its acid", "definition": "[the surface with 2 I on its Al atom and 2 F fewer] + HI → [the surface with 3 I on its Al atom and 3 F fewer] + HF", "eV": {"r²SCAN+rVV10": 0.61, "HSE06-D3(BJ)": 0.31, "rev-vdW-DF2": 0.56, "RPBE": 0.64, "ωB97M-V": 0.57}, "agreement": "The 4 methods with dispersion agree on the sign, and span 0.30 eV, or 49% of r²SCAN+rVV10's value. RPBE, without dispersion, has the same sign as r²SCAN+rVV10."}, {"quantity": "energy for the atom to leave with its ligands", "definition": "[the surface with 3 I on its Al atom and 3 F fewer] → [the surface without its Al atom and 3 F] + AlI₃", "eV": {"r²SCAN+rVV10": 2.72, "HSE06-D3(BJ)": 2.71, "rev-vdW-DF2": 2.24, "RPBE": 0.78, "ωB97M-V": 2.7}, "agreement": "The 4 methods with dispersion agree on the sign, and span 0.48 eV, or 18% of r²SCAN+rVV10's value. RPBE, without dispersion, has the same sign as r²SCAN+rVV10."}, {"quantity": "energy for the atom to leave as its plain halide", "definition": "[the starting surface] → [the surface without its Al atom and 3 F] + AlF₃", "eV": {"r²SCAN+rVV10": 3.51, "HSE06-D3(BJ)": 3.19, "rev-vdW-DF2": 2.85, "RPBE": 1.82, "ωB97M-V": 3.32}, "agreement": "The 4 methods with dispersion agree on the sign, and span 0.66 eV, or 19% of r²SCAN+rVV10's value. RPBE, without dispersion, has the same sign as r²SCAN+rVV10."}, {"quantity": "energy of the whole removal from this site", "definition": "[the starting surface] + 3 HI → [the surface without its Al atom and 3 F] + AlI₃ + 3 HF", "eV": {"r²SCAN+rVV10": 4.47, "HSE06-D3(BJ)": 3.75, "rev-vdW-DF2": 3.86, "RPBE": 2.64, "ωB97M-V": 4.28}, "agreement": "The 4 methods with dispersion agree on the sign, and span 0.72 eV, or 16% of r²SCAN+rVV10's value. RPBE, without dispersion, has the same sign as r²SCAN+rVV10."}, {"quantity": "energy of the whole removal from the bulk crystal", "definition": "[one Al atom's share of the bulk crystal] + 3 HI → AlI₃ + 3 HF", "eV": {"r²SCAN+rVV10": 4.39, "HSE06-D3(BJ)": 3.7, "rev-vdW-DF2": 3.84, "RPBE": 2.64, "ωB97M-V": 4.22}, "agreement": "The 4 methods with dispersion agree on the sign, and span 0.69 eV, or 16% of r²SCAN+rVV10's value. RPBE, without dispersion, has the same sign as r²SCAN+rVV10."}, {"quantity": "dimerisation energy of the product", "definition": "2 AlI₃ → (AlI₃)₂", "eV": {"r²SCAN+rVV10": -1.13, "HSE06-D3(BJ)": -1.3, "rev-vdW-DF2": -1.01, "RPBE": -0.63, "ωB97M-V": -1.14}, "agreement": "The 4 methods with dispersion agree on the sign, and span 0.29 eV, or 26% of r²SCAN+rVV10's value. RPBE, without dispersion, has the same sign as r²SCAN+rVV10."}, {"quantity": "energy to take up the last ligand from another reagent", "definition": "[the surface with 2 I on its Al atom and 2 F fewer] + SiI₄ → [the surface with 3 I on its Al atom and 3 F fewer] + SiFI₃", "eV": {"r²SCAN+rVV10": 0.04, "HSE06-D3(BJ)": -0.07, "rev-vdW-DF2": 0.06, "RPBE": 0.16, "ωB97M-V": -0.01}, "agreement": "The 4 methods with dispersion disagree on the sign, and span 0.13 eV. RPBE, without dispersion, has the same sign as r²SCAN+rVV10."}, {"quantity": "energy of the whole removal from this site by that reagent", "definition": "[the starting surface] + 3 SiI₄ → [the surface without its Al atom and 3 F] + AlI₃ + 3 SiFI₃", "eV": {"r²SCAN+rVV10": 2.75, "HSE06-D3(BJ)": 2.63, "rev-vdW-DF2": 2.36, "RPBE": 1.19, "ωB97M-V": 2.56}, "agreement": "The 4 methods with dispersion agree on the sign, and span 0.39 eV, or 14% of r²SCAN+rVV10's value. RPBE, without dispersion, has the same sign as r²SCAN+rVV10."}], "notes": ["In the search for the surface with 2 I on its Al atom and 2 F fewer, the learned potential met a form 0.37 eV below its own lowest, in which a ligand was no longer bonded to the reacting atom, and which DFT didn't calculate. That form was passed over, so the state may be metastable.", "With 2 I, the Al atom has moved 3.3 Å from its site.", "In the search for the surface with 3 I on its Al atom and 3 F fewer, the learned potential met a form 0.13 eV below its own lowest, in which a ligand was no longer bonded to the reacting atom, and which DFT didn't calculate. That form was passed over, so the state may be metastable."], "states": {"about": "All of these are r²SCAN+rVV10's, unless a key names another method. An atom's number is its place in the cell, and a bonded neighbour is any atom within about 1.3 times the sum of the covalent radii. A slab's gap and edges are those of the whole thin slab at its k-points, surface states and underside included, so they aren't the material's own. Where a molecule has no bound empty level, its LUMO is a state of its box. The dipole is the whole cell's, and is positive where its positive end is on top. Numbers differ from state to state. Positions are those of the reacting atom, its ligands and their bonded neighbours, or of the atoms around a vacancy, with the vacuum along +z.", "each": [{"state": "the starting surface", "formula": "Al₄₉F₁₄₇", "bonded_neighbours_Å": {"Al193": "F195 1.63, F181 1.83, F196 1.84, F194 1.84, F183 1.85"}, "bonds_that_tie_it_to_the_surface_Å": {"Al193": [1.83, 1.84, 1.84, 1.85]}, "bader_charges_e": {"Al193": 2.64}, "gap_eV": {"r²SCAN+rVV10": 6.67, "HSE06-D3(BJ)": 8.11}, "band_edges_from_the_vacuum_eV": {"r²SCAN+rVV10": {"highest_filled": -9.94, "lowest_empty": -3.27}, "HSE06-D3(BJ)": {"highest_filled": -11.13, "lowest_empty": -3.02}}, "dipole_e_Å": 0.18, "positions_Å": "F181 3.50 0.83 16.38; F183 1.04 3.36 16.57; Al193 2.30 2.06 16.99; F194 1.07 0.82 16.41; F195 2.34 2.02 18.61; F196 3.59 3.25 16.41"}, {"state": "the surface with 2 I on its Al atom and 2 F fewer", "formula": "Al₄₉I₂F₁₄₅", "other_starts_relaxed_by_dft_lie_higher_by_eV": [0.05, 0.05, 0.11], "bonded_neighbours_Å": {"Al192": "F194 1.80, F193 1.93, F179 1.93, I196 2.46, I195 2.68"}, "bonds_that_tie_it_to_the_surface_Å": {"Al192": [1.8, 1.93, 1.93]}, "ligands'_bonds_to_metal_atoms_Å": ["I: I195–Al17 2.72, I195–Al192 2.68", "I: I196–Al192 2.46"], "rise_from_its_starting_place_Å": 0.25, "bader_charges_e": {"Al192": 2.47, "I195": -0.68, "I196": -0.73, "sum over the ligands": -1.41}, "gap_eV": {"r²SCAN+rVV10": 4.12, "HSE06-D3(BJ)": 4.82}, "dipole_e_Å": 0.39}, {"state": "the surface with 3 I on its Al atom and 3 F fewer", "formula": "Al₄₉I₃F₁₄₄", "other_starts_relaxed_by_dft_lie_higher_by_eV": [0.01, 0.37, 0.39], "bonded_neighbours_Å": {"Al192": "F180 1.83, F193 1.83, I196 2.46, I194 2.75, I195 2.85"}, "bonds_that_tie_it_to_the_surface_Å": {"Al192": [1.83, 1.83]}, "ligands'_bonds_to_metal_atoms_Å": ["I: I194–Al47 2.75, I194–Al192 2.75", "I: I195–Al45 2.68, I195–Al192 2.85", "I: I196–Al192 2.46"], "rise_from_its_starting_place_Å": 0.47, "bader_charges_e": {"Al192": 2.38, "I194": -0.68, "I195": -0.71, "I196": -0.72, "sum over the ligands": -2.11}, "gap_eV": {"r²SCAN+rVV10": 4.19, "HSE06-D3(BJ)": 4.84}, "band_edges_from_the_vacuum_eV": {"r²SCAN+rVV10": {"highest_filled": -7.27, "lowest_empty": -3.09}, "HSE06-D3(BJ)": {"highest_filled": -7.72, "lowest_empty": -2.88}}, "dipole_e_Å": 0.42, "positions_Å": "Al45 0.56 3.83 14.85; Al47 0.45 0.35 14.75; F180 3.81 0.90 16.44; Al192 2.98 2.17 17.46; F193 3.98 3.33 16.46; I194 1.00 0.26 17.45; I195 0.95 4.17 17.49; I196 3.94 2.20 19.72"}, {"state": "HI", "formula": "HI", "bonded_neighbours_Å": {"H1": "I2 1.61"}, "bader_charges_e": {"H1": -0.06, "I2": 0.06}}, {"state": "HF", "formula": "HF", "bonded_neighbours_Å": {"H1": "F2 0.92"}, "bader_charges_e": {"H1": 0.72, "F2": -0.72}}, {"state": "the surface without its Al atom and 3 F", "formula": "Al₄₈F₁₄₄", "bonded_neighbours_Å": {"F180": "Al35 1.66", "F192": "Al45 1.66", "Al45": "F192 1.66, F173 1.84, F169 1.84, F182 1.85, F174 1.86, F168 1.90", "Al34": "F150 1.73, F173 1.76, F149 1.76, F148 1.76, F152 1.76", "Al47": "F146 1.73, F65 1.75, F169 1.76, F145 1.76, F175 1.76", "F182": "Al16 1.76, Al45 1.85", "Al16": "F101 1.73, F102 1.75, F100 1.76, F182 1.76, F103 1.76"}, "gap_eV": {"r²SCAN+rVV10": 6.76, "HSE06-D3(BJ)": 8.2}, "dipole_e_Å": 0.0, "positions_Å": "Al16 -2.95 3.88 14.53; Al34 3.98 3.88 14.53; Al45 0.55 3.86 14.92; Al47 0.38 0.41 14.53; F180 3.59 0.81 16.50; F182 -1.21 4.09 14.41; F192 0.24 4.27 16.49"}, {"state": "AlI₃", "formula": "AlI₃", "bonded_neighbours_Å": {"Al1": "I3 2.45, I2 2.45, I4 2.45"}, "bader_charges_e": {"Al1": 2.18, "I2": -0.73, "I3": -0.73, "I4": -0.73}, "homo_lumo_gap_eV": {"r²SCAN+rVV10": 4.54, "HSE06-D3(BJ)": 5.02}, "positions_Å": "Al1 8.17 7.97 7.52; I2 6.05 7.18 6.57; I3 8.52 7.92 9.95; I4 9.94 8.81 6.05"}, {"state": "AlF₃", "formula": "AlF₃", "bonded_neighbours_Å": {"Al1": "F4 1.63, F3 1.63, F2 1.63"}, "bader_charges_e": {"Al1": 2.6, "F4": -0.87}}, {"state": "(AlI₃)₂", "formula": "Al₂I₆", "bonded_neighbours_Å": {"Al1": "I3 2.47, I4 2.47, I2 2.67, I6 2.67", "Al5": "I8 2.47, I7 2.47, I6 2.67, I2 2.67"}, "bader_charges_e": {"Al1": 2.21, "Al5": 2.21, "I8": -0.73}}, {"state": "SiI₄", "formula": "SiI₄", "bonded_neighbours_Å": {"Si1": "I5 2.44, I3 2.44, I2 2.44, I4 2.44"}, "bader_charges_e": {"Si1": 2.04, "I5": -0.51}}, {"state": "SiFI₃", "formula": "SiI₃F", "bonded_neighbours_Å": {"Si1": "F2 1.58, I5 2.42, I3 2.42, I4 2.42"}, "bader_charges_e": {"Si1": 2.5, "F2": -0.87, "I5": -0.54}}]}, "run_times": ["r²SCAN+rVV10 relaxation in our DFT code, with the learned potential PET-MAD choosing the steps, 11 runs (192 to 196 atoms): 80 to 387 s each on 16 vCPUs (AMD EPYC, Intel Xeon).", "r²SCAN+rVV10 single point in our DFT code, with a search for lower electronic states, 11 runs (192 to 196 atoms): 101 to 438 s each on 16 vCPUs (AMD EPYC, Intel Xeon).", "search for low forms with the learned potential PET-MAD and D3(BJ), 9 runs (192 to 196 atoms): 2,255 to 7,269 s each on 16 vCPUs (AMD EPYC, Intel Xeon).", "search for low forms with the learned potential PET-MAD and D3(BJ) (196 atoms): 4,768 s on 32 vCPUs (AMD EPYC).", "rev-vdW-DF2 single point in our DFT code, with a search for lower electronic states, 5 runs (192 to 196 atoms): 75 to 164 s each on 16 vCPUs (AMD EPYC, Intel Xeon).", "RPBE single point in our DFT code, with a search for lower electronic states, 5 runs (192 to 196 atoms): 63 to 156 s each on 16 vCPUs (AMD EPYC, Intel Xeon).", "HSE06-D3(BJ) single point in our DFT code, with a search for lower electronic states (196 atoms): 17 s on one H200.", "ωB97M-V single point in our DFT code, with a search for lower electronic states (196 atoms): 52 s on one H200.", "HSE06-D3(BJ) single point in our DFT code, with a search for lower electronic states, 4 runs (192 to 196 atoms): 418 to 455 s each on 16 vCPUs (AMD EPYC).", "ωB97M-V single point in our DFT code, with a search for lower electronic states, 4 runs (192 to 196 atoms): 1,727 to 4,774 s each on 16 vCPUs (AMD EPYC, AMD EPYC 9755, Intel Xeon).", "search for a molecule's low forms with the learned potential OrbMol-v2, 7 runs (2 to 7 atoms): 9 to 21 s each on 8 vCPUs (AMD EPYC).", "r²SCAN+rVV10 relaxation of a molecule in our DFT code, with the learned potential OrbMol-v2 choosing the steps, 7 runs (2 to 8 atoms): 12 to 28 s each on 16 vCPUs (AMD EPYC).", "r²SCAN+rVV10 single point of a molecule in our DFT code, with a search for lower electronic states, 6 runs (2 to 5 atoms): 29 to 56 s each on 8 vCPUs (AMD EPYC).", "rev-vdW-DF2 single point of a molecule in our DFT code, with a search for lower electronic states, 6 runs (2 to 5 atoms): 18 to 25 s each on 8 vCPUs (AMD EPYC).", "RPBE single point of a molecule in our DFT code, with a search for lower electronic states, 6 runs (2 to 5 atoms): 9 to 13 s each on 8 vCPUs (AMD EPYC).", "HSE06-D3(BJ) single point of a molecule in our DFT code, with a search for lower electronic states, 3 runs (2 to 4 atoms): 19 to 23 s each on 8 vCPUs (AMD EPYC).", "ωB97M-V single point of a molecule in our DFT code, with a search for lower electronic states, 3 runs (2 to 4 atoms): 63 to 90 s each on 8 vCPUs (AMD EPYC).", "HSE06-D3(BJ) single point of a molecule in our DFT code, with a search for lower electronic states (4 atoms): 15 s on one H100.", "ωB97M-V single point of a molecule in our DFT code, with a search for lower electronic states, 4 runs (4 to 8 atoms): 18 to 21 s each on one H200.", "r²SCAN+rVV10 single point of a molecule in our DFT code, with a search for lower electronic states (8 atoms): 33 s on 16 vCPUs (AMD EPYC).", "rev-vdW-DF2 single point of a molecule in our DFT code, with a search for lower electronic states (8 atoms): 19 s on 16 vCPUs (AMD EPYC).", "RPBE single point of a molecule in our DFT code, with a search for lower electronic states (8 atoms): 15 s on 16 vCPUs (AMD EPYC).", "HSE06-D3(BJ) single point of a molecule in our DFT code, with a search for lower electronic states, 3 runs (5 to 8 atoms): 11 to 17 s each on one H200.", "r²SCAN+rVV10 single point of the bulk crystal in our DFT code, with a search for lower electronic states (8 atoms): 4 s on 16 vCPUs (AMD EPYC).", "rev-vdW-DF2 single point of the bulk crystal in our DFT code, with a search for lower electronic states (8 atoms): 4 s on 16 vCPUs (AMD EPYC).", "RPBE single point of the bulk crystal in our DFT code, with a search for lower electronic states (8 atoms): 3 s on 16 vCPUs (AMD EPYC).", "HSE06-D3(BJ) single point of the bulk crystal in our DFT code, with a search for lower electronic states (8 atoms): 42 s on 16 vCPUs (AMD EPYC).", "ωB97M-V single point of the bulk crystal in our DFT code, with a search for lower electronic states (8 atoms): 23 s on one H200."]}